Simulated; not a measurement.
{"formula": "Li3ReO4", "space_group": "P2/c", "property": "magnetic ground state among collinear orders", "method": {"name": "r²SCAN", "program": "dft", "known_error": "On insulators without a U in our tests, it told rightly whether a magnet has a net moment or is an antiferromagnet in 124 of 135, missed measured ordered moments by 0.4 μB on average, and gave an order to 9 of 22 that really have none. Its competing phases and elements may have used any of our builds. Put on one zero, their energies agreed within 0.13 meV per atom in nine of ten, but about one magnetic run in fifty ended in another state."}, "notes": ["The values leave out spin–orbit coupling."], "caution": "Some of these results are doubtful; see the notes after them.", "values": {"magnetic_order": "none", "kind_of_order_is_decided_in_this_method": true, "net_moment_μB_per_formula_unit": 0.0}, "structure": {"cell": {"a": 5.185, "b": 5.809, "c": 4.776, "beta": 108.61}, "sites": [["Li", "2e", 0, 0.1146, 0.25], ["Li", "2e", 0, 0.6389, 0.25], ["Li", "2f", 0.5, 0.9024, 0.25], ["Re", "2f", 0.5, 0.3891, 0.25], ["O", "4g", 0.2523, 0.3667, 0.5077], ["O", "4g", 0.2734, 0.1586, 0.0173]], "relaxed_in": "r²SCAN", "starting_structure": "a calculated one from the Alexandria database"}, "ground_state": {"method": "r²SCAN", "program": "dft", "energy_above_hull_meV_per_atom": 31}, "notes_on_the_results": {"notes": ["No lower state came from starting with parallel or opposed spins.", "In r²SCAN, a gap as narrow as this crystal's is often half the real one, or less."]}}